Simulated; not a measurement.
{"formula": "TaSeS", "space_group": "R3m", "property": "plasma frequency and Fermi velocity", "method": {"name": "r²SCAN+rVV10", "program": "The DFT code and BoltzTraP2 26.3.1", "known_error": "In our tests on 28 metals, its plasma frequencies missed the measured ones by 13% in the median and were mostly too high, most of all in the magnets Fe and FeSn, at 1.7 and 2.6 times the measured."}, "notes": ["BoltzTraP2 interpolated the bands from 968 irreducible k-points. The sums over the Fermi surface are at 300 K, without spin–orbit coupling. The plasma frequency is Drude's, unscreened. All electrons are taken to have one mean free path λ, which isn't calculated. Correlations that make electrons heavier are left out.", "These are the figures of the magnetic order that is given, and can change much with that order.", "The remaining notes are on the crystal's structure and ground state.", "The magnetic orders were compared without spin–orbit coupling, which is strong on Ta, and can change which is lowest."], "caution": "The crystal's structure or ground state is in some doubt; see the notes after the results.", "structure": {"cell": {"a": 3.39, "c": 18.886}, "sites": [["Ta", "3a", 0, 0, 0], ["Se", "3a", 0, 0, 0.424], ["S", "3a", 0, 0, 0.2538]], "relaxed_in": "r²SCAN+rVV10", "starting_structure": "a calculated one from the Alexandria database"}, "values": {"plasma_frequency_eV": 2.18, "rms_fermi_velocity_1e5_m_per_s": 2.7, "resistivity_times_mean_free_path_1e-16_ohm_m2": 30.4, "lowest_plasma_frequency_eV": 0.46, "highest_plasma_frequency_eV": 2.65, "resistivity_times_mean_free_path_along_best_axis_1e-16_ohm_m2": 20.6, "resistivity_times_mean_free_path_along_worst_axis_1e-16_ohm_m2": 596, "spin_polarisation_of_current_percent": 9}, "ground_state": {"method": "r²SCAN+rVV10", "program": "dft", "energy_above_hull_meV_per_atom": 4, "magnetic_order": "ferromagnetic", "kind_of_order_is_decided_in_this_method": false}, "notes_on_the_results": {"notes": ["The plasma frequency is 2.65 eV in the ab plane and 0.46 along c, with a root mean square of 2.18.", "The resistivity times λ is 20.6 × 10⁻¹⁶ Ω m² in the ab plane and 596 along c, with a harmonic mean of 30.4.", "The mean plasma frequency is 1.61 eV for the majority spin and 1.47 eV for the minority spin, which add in squares. In these sums the two spins have 0.14 and 0.39 states per eV and atom, with root-mean-square velocities of 3.90 and 2.12 × 10⁵ m/s. With one relaxation time, the current's spin polarisation is 9%, in favour of the majority spin.", "The remaining notes are on the crystal's structure and ground state.", "The magnetic order is undecided, since the lowest states are too close to rank with confidence. DFT often gives a metal weak moments that the real one lacks, so this one's may not be real."]}, "run_times": {"this_property": ["r²SCAN+rVV10 single point with band energies, 5 runs (3 atoms, 4,000 k-points, spin-polarised): from 14 s (bands at 132 k-points) to 17 s (bands at 968 k-points) on 16 vCPUs (AMD EPYC), summing to 76 s.", "BoltzTraP2, band interpolation and Boltzmann transport, 3 runs (3 atoms, 2 bands): from 3 s (132 irreducible k-points) to 8 s (968 irreducible k-points) on 4 vCPUs (AMD EPYC), summing to 15 s.", "Together these used 21 vCPU-minutes."]}}